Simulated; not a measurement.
{"formula": "C14H12N2O4Pb", "space_group": "P-1", "property": "band gap", "method": {"name": "HSE06, without phonons or spin–orbit coupling, but for the values that name the coupling", "program": "dft", "known_error": "In our tests on 150 semiconductors to which it gave 1 to 4 eV, HSE06 missed the measured gap by 0.3 eV on average, and was up to about 1 eV too narrow in ionic ones."}, "notes": ["HSE06's band edges were sought on its k-mesh, at points where the ground state's bands lie at or near their edges, and where its own levels pointed to a narrower gap. So a place that symmetry doesn't fix is usually taken from those bands, and is only rough.", "The change that spin–orbit coupling makes to the gap is from HSE06 made self-consistent with it.", "Coordinates of k are in the reciprocal axes of the conventional cell."], "structure": {"cell": {"a": 6.601, "b": 7.775, "c": 13.705, "alpha": 75.46, "beta": 88.45, "gamma": 71.27}, "sites": [["N", "2i", 0.0704, 0.2442, 0.1013], ["N", "2i", 0.3425, 0.9262, 0.5977], ["H", "2i", -0.0137, 0.3529, 0.1308], ["H", "2i", -0.0119, 0.2566, 0.0366], ["H", "2i", 0.094, 0.1711, 0.3026], ["H", "2i", 0.1567, 0.9208, 0.054], ["H", "2i", 0.1901, 0.856, 0.4214], ["H", "2i", 0.1923, 0.564, 0.5128], ["H", "2i", 0.2111, 0.5698, 0.6928], ["H", "2i", 0.2526, 0.2666, 0.4664], ["H", "2i", 0.286, 0.5698, 0.3557], ["H", "2i", 0.3326, -0.0249, 0.7797], ["H", "2i", 0.3821, 0.9207, 0.5267], ["H", "2i", 0.4303, 0.811, 0.6508], ["Pb", "2i", 0.4327, 0.2648, 0.0504], ["C", "2i", 0.1172, 0.0655, 0.1708], ["C", "2i", 0.1297, 0.0466, 0.2745], ["C", "2i", 0.1655, 0.9056, 0.1346], ["C", "2i", 0.1876, 0.8687, 0.3408], ["C", "2i", 0.2273, 0.7278, 0.2013], ["C", "2i", 0.2269, 0.4347, 0.5719], ["C", "2i", 0.2329, 0.4398, 0.6721], ["C", "2i", 0.2381, 0.7092, 0.3051], ["C", "2i", 0.2627, 0.2662, 0.5455], ["C", "2i", 0.272, 0.272, 0.7472], ["C", "2i", 0.2851, 0.5581, 0.1611], ["C", "2i", 0.2843, 0.2698, 0.8555], ["C", "2i", 0.3081, 0.0966, 0.6203], ["C", "2i", 0.308, 0.1037, 0.7212], ["O", "2i", 0.2658, 0.4218, 0.8799], ["O", "2i", 0.2702, 0.5868, 0.0641], ["O", "2i", 0.3208, 0.1165, 0.9224], ["O", "2i", 0.3455, 0.3968, 0.2192]], "relaxed_in": "r²SCAN+rVV10", "starting_structure": "a measured one from the Crystallography Open Database"}, "values": {"band_gap_eV": 3.52, "gap_type": "indirect", "valence_top_at": "Γ", "conduction_bottom_at": "zone-boundary point k = (0, 0.5, 0.5)", "least_direct_gap_eV": 3.59, "least_direct_gap_at": "near k = (−0.03, 0.17, 0.25)", "band_gap_with_spin_orbit_eV": 3.47, "least_direct_gap_with_spin_orbit_eV": 3.54}, "ground_state": {"method": "r²SCAN+rVV10", "program": "dft", "energy_above_hull_meV_per_atom": 144, "band_gap_eV": 2.76, "band_gap_with_spin_orbit_eV": 2.72, "magnetic_order": "none"}, "notes_on_the_results": {"notes": ["The remaining notes are on the crystal's structure and ground state.", "Its volume ends 6% smaller than in the measured structure from which it began. The calculation leaves out thermal and zero-point expansion."]}, "run_times": {"this_property": ["HSE06 single point with band energies (66 atoms, 18 k-points, bands at 7 k-points): 61 s on 32 vCPUs (AMD EPYC).", "HSE06 single point with band energies (66 atoms, 8 k-points, bands at 1 k-point): 48 s on 16 vCPUs (AMD EPYC).", "HSE06+SOC single point with band energies (66 atoms, 8 k-points, bands at 1 k-point): 9.0 min on 8 vCPUs (AMD EPYC).", "Together these used 2.0 vCPU-hours."]}}